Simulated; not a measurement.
{"formula": "NiZn", "space_group": "P4/mmm", "property": "plasma frequency and Fermi velocity", "method": {"name": "r²SCAN", "program": "The DFT code and BoltzTraP2 26.3.1", "known_error": "In our tests on 28 metals, its plasma frequencies missed the measured ones by 13% in the median and were mostly too high, most of all in the magnets Fe and FeSn, at 1.7 and 2.6 times the measured."}, "notes": ["BoltzTraP2 interpolated the bands from 715 irreducible k-points. The sums over the Fermi surface are at 300 K, without spin–orbit coupling. The plasma frequency is Drude's, unscreened. All electrons are taken to have one mean free path λ, which isn't calculated. Correlations that make electrons heavier are left out.", "The remaining notes are on the crystal's structure and ground state.", "A real form can lie above another if it is made at high pressure or temperature. DFT can also misrank two forms, as r²SCAN puts rutile above anatase, and hcp Co above bcc."], "caution": "The crystal's structure or ground state is in some doubt; see the notes after the results.", "structure": {"cell": {"a": 2.898, "c": 2.753}, "sites": [["Ni", "1a", 0, 0, 0], ["Zn", "1d", 0.5, 0.5, 0.5]], "relaxed_in": "r²SCAN", "starting_structure": "a calculated one from the Open Quantum Materials Database"}, "values": {"plasma_frequency_eV": 6.34, "rms_fermi_velocity_1e5_m_per_s": 6.35, "resistivity_times_mean_free_path_1e-16_ohm_m2": 8.31, "lowest_plasma_frequency_eV": 5.47, "highest_plasma_frequency_eV": 6.73, "resistivity_times_mean_free_path_along_best_axis_1e-16_ohm_m2": 7.07, "resistivity_times_mean_free_path_along_worst_axis_1e-16_ohm_m2": 12.8}, "ground_state": {"method": "r²SCAN", "program": "dft", "energy_above_hull_meV_per_atom": 11, "magnetic_order": "none"}, "notes_on_the_results": {"notes": ["The plasma frequency is 6.73 eV in the ab plane and 5.47 along c, with a root mean square of 6.34. On their own k-mesh, these sums have 0.44 states per eV and atom at the Fermi level.", "The resistivity times λ is 7.07 × 10⁻¹⁶ Ω m² in the ab plane and 12.8 along c, with a harmonic mean of 8.31.", "The remaining notes are on the crystal's structure and ground state.", "The crystal's relaxation began in space group Pmma with 4 atoms in the primitive cell, and ended within 0.03 Å of the higher symmetry of space group P4/mmm.", "The crystal lies 11 meV per atom above another structure of this formula, one from the Materials Project in space group P4/mmm too, with much the same sites.", "The lower structure of this formula is probably the crystal itself, calculated on other k-points, so the energy above the hull may be only their error."]}, "run_times": {"this_property": ["r²SCAN single point with band energies, 3 runs (2 atoms, 1,792 k-points): from 5 s (bands at 273 k-points) to 12 s (bands at 715 k-points) on 4 vCPUs, summing to 26 s.", "BoltzTraP2, band interpolation and Boltzmann transport, 2 runs (2 atoms, 2 bands): 11 s (715 irreducible k-points) and 12 s (273 irreducible k-points) on 4 vCPUs (AMD EPYC).", "Together these used 3.3 vCPU-minutes."]}}